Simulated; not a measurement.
{"material": "amorphous SiO₂/largely crystalline HfO₂ with an oxide layer of 50% C and 50% Sr", "family": "dipole layers between amorphous silica and largely crystalline hafnia", "design": {"dopant": "C", "codopant": "Sr", "share": 50}, "added_cations_1e14_per_cm2": {"C": 3.63, "Sr": 3.63}, "method": "Learned potentials made this structure. NEP89 quenched the two films, and PET-MAD relaxed them, and then, with every mass set to 25 u, melted the middle of the stack at 5000 K, held it at 3200 K for 4.5 ps, cooled it to 1400 K in 9 ps and then to 100 K, and relaxed it. r²SCAN at 500 eV (PAW, Γ point, dipole correction) then relaxed it for up to 12 steps, towards 0.12 eV/Å. Atoms tagged 0 stayed where the potentials put them, and those tagged 2 moved as one body. The undoped stacks' and crystalline oxides' values were calculated beforehand in the DFT code, with the same PAW files. A threshold shift is the vacuum step of a blank, which is the same stack with a layer of HfO₂, less this stack's. In trials with C alone, no chain of bonds joined the silica to the hafnia in 12 of 16 cells. The shift of such a cell is that of two separate faces with the oxide between them, and not of a bonded gate stack. About half of the carbon was free CO₂.", "check_against_measurements": "This method missed its check: for six elements, differences between mean shifts were 0.32 V off, where 0.25 was allowed and predicting no change gives 0.44. That supports a large change's direction, and not its size. The other quantities are unchecked. No measured shift was compared for C. Measured with Sr alone, in other stacks: the most negative of five caps of unknown dose (Kirsch et al., Applied Physics Letters, 2008), whose shifts were 0.25 to 0.6 V in size (Sivasubramani et al., VLSI Symposium 2007).", "limits": "There is no silicon channel, gate metal or fixed charge, and the layer was put at the interface by hand. The potentials have no explicit long-range electrostatics. PET-MAD's energies favour large dipoles more than r²SCAN's do, so it probably exaggerates differences between layers. The slab's free faces can set its gap. The melt's height is fixed by an assumed volume for each oxide, which the added thickness mostly repeats.", "note": "This is one small glass. Its step scatters from glass to glass by 0.6 to 1.2 V, depending on the layer, so only the mean of many is a prediction. A state's shares are as the DFT code divides it among the atoms, and another division would give other shares.", "zero_of_the_shifts": "The blank only adds HfO₂ to HfO₂, which should shift nothing, yet its vacuum step lies 0.26 ± 0.05 V from that of the stack with no layer, for an unknown cause. So the zero of these shifts is unsure by about that much, and those from the blank were mostly more negative than the measured ones.", "threshold_shift_of_all_cells_V": {"mean": -0.908, "standard_error": 0.102, "cells": 125, "mean_from_the_stack_with_no_layer": -0.639}, "r2SCAN": {"vacuum_step_hafnia_less_silica_eV": -0.463, "slab_gap_eV": 4.014, "highest_filled_state_shares": {"O": 0.94, "Si": 0.0, "Hf": 0.06, "Sr": 0.0, "C": 0.0}, "lowest_empty_state_shares": {"O": 0.43, "Si": 0.0, "Hf": 0.57, "Sr": 0.0, "C": 0.0}, "threshold_shift_V": -1.212, "largest_force_left_eV_per_angstrom": 0.106, "dopants": {"C": {"effective_coordination_number": 2.65, "oxygen_bond_angstrom": 1.249, "share_of_its_oxygens_on_Si": 0.18, "share_of_its_oxygens_on_Hf": 0.45}, "Sr": {"effective_coordination_number": 5.48, "oxygen_bond_angstrom": 2.578, "share_of_its_oxygens_on_Si": 0.39, "share_of_its_oxygens_on_Hf": 0.5}}, "Si_O_Si_bridges": 43, "oxygens_on_one_Si": 10, "O_O_bonds": 0}, "structure_from_the_learned_potentials": {"cell_angstrom": [10.5, 10.5, 30.0], "elements": "O O O Si O O O Si Si Si O O O O Si O O O O O O O O O O Si Si O O O Si Si O Si O O Si O O O Si Si Si O Si O O Si O O O O O O O O Si O Si O O Si Si O Si O Si Si O Si O O O Hf O O Hf O O Hf O O O Hf O O Hf Hf Hf O O Hf Hf O O O Hf Hf O O O O O O O Hf O Hf Hf Hf O O O O O O O Hf O O Hf O O Hf O Hf O O O Hf Hf O Hf O O O O O O O O Hf Hf O Sr O O O Sr Sr C O O O O O O C O C Sr C O O", "tags": "10011101101011011000001010011010111000100000101001110010001011000011011122122111111212222111221121222212211112121222111122112111111121211222212111111111111111111111", "positions_angstrom": [[7.344, 9.141, 15.366], [8.244, 7.063, 5.25], [1.873, 1.411, 7.069], [1.461, 4.279, 13.589], [3.256, 9.008, 12.248], [2.041, 6.227, 10.319], [1.326, 9.439, 7.338], [6.796, 9.123, 11.235], [0.168, 3.059, 9.447], [7.905, 9.722, 8.546], [8.023, 1.248, 15.212], [9.821, 8.393, 6.528], [7.015, 10.113, 12.436], [0.781, 2.875, 13.076], [4.308, 3.884, 6.459], [1.442, 0.39, 11.928], [4.097, 4.052, 10.665], [9.495, 9.501, 8.875], [7.973, 9.884, 5.335], [5.726, 4.216, 5.735], [7.394, 2.097, 5.602], [3.8, 10.243, 7.564], [9.534, 0.929, 12.872], [7.485, 3.846, 7.652], [8.006, 7.978, 11.31], [7.238, 3.66, 6.039], [0.405, 1.994, 6.819], [10.416, 2.199, 10.76], [7.603, 5.893, 9.601], [1.698, 5.361, 7.805], [4.433, 7.897, 12.386], [2.68, 9.256, 8.186], [1.799, 3.435, 9.402], [1.98, 9.465, 11.374], [5.502, 4.369, 12.935], [7.784, 0.582, 7.665], [1.443, 4.853, 6.275], [3.001, 4.612, 5.764], [1.258, 4.419, 15.152], [8.394, 4.509, 5.26], [8.338, 4.94, 8.51], [3.43, 1.327, 7.459], [1.965, 6.646, 8.744], [0.536, 7.417, 8.802], [8.323, 6.434, 10.955], [4.382, 4.26, 8.062], [9.544, 4.234, 9.393], [0.031, 8.687, 7.931], [7.431, 8.528, 7.507], [1.007, 5.658, 12.753], [2.338, 9.558, 9.782], [0.907, 8.24, 11.734], [0.649, 3.451, 6.182], [0.347, 5.81, 5.472], [6.964, 9.863, 9.808], [4.195, 2.248, 6.372], [9.213, 5.822, 5.787], [9.158, 5.789, 7.414], [4.097, 4.767, 12.128], [9.852, 1.128, 5.938], [5.081, 8.027, 13.831], [0.302, 1.579, 12.201], [8.248, 0.815, 6.111], [3.086, 7.684, 8.126], [8.273, 8.459, 6.092], [10.147, 2.132, 8.214], [0.89, 6.607, 11.448], [3.475, 3.469, 9.28], [3.798, 1.894, 8.931], [7.174, 0.173, 16.049], [3.949, 6.367, 12.1], [5.445, 8.251, 11.173], [9.253, 0.96, 22.474], [5.329, 9.797, 23.175], [10.243, 5.705, 20.597], [4.055, 2.654, 24.372], [5.528, 6.117, 22.862], [1.254, 9.399, 20.816], [9.558, 7.855, 21.949], [3.176, 5.015, 20.473], [7.521, 4.112, 17.374], [0.415, 2.414, 20.772], [5.302, 9.637, 21.042], [2.949, 7.68, 24.119], [4.6, 1.419, 12.646], [1.161, 4.33, 22.679], [5.422, 2.584, 22.832], [7.882, 0.917, 24.01], [0.491, 6.326, 22.662], [8.455, 10.182, 20.429], [7.897, 5.1, 19.749], [6.182, 7.503, 15.383], [2.708, 4.333, 23.982], [3.51, 9.635, 24.567], [9.057, 3.756, 22.194], [7.248, 6.882, 21.816], [0.09, 2.528, 22.939], [3.198, 10.032, 20.769], [6.128, 8.066, 23.664], [6.977, 5.905, 24.359], [3.915, 4.237, 22.336], [6.443, 4.303, 22.455], [7.856, 5.375, 12.128], [8.843, 9.438, 23.972], [1.254, 8.275, 23.209], [1.385, 2.07, 18.844], [5.588, 0.549, 16.142], [6.728, 0.805, 20.297], [9.483, 3.74, 20.101], [8.104, 7.539, 23.534], [2.72, 3.499, 19.44], [9.251, 2.587, 24.492], [5.169, 2.855, 18.032], [1.578, 2.663, 24.544], [1.679, 6.089, 24.423], [1.233, 0.671, 23.004], [5.083, 5.428, 20.307], [8.537, 6.901, 20.256], [7.834, 2.459, 19.723], [10.432, 3.406, 18.331], [10.34, 9.767, 22.41], [3.982, 7.707, 22.46], [5.161, 8.077, 16.969], [4.337, 1.233, 17.57], [6.266, 10.474, 24.75], [6.235, 3.918, 19.391], [7.933, 10.479, 17.487], [9.908, 6.342, 10.913], [5.594, 10.475, 18.76], [5.407, 8.477, 18.856], [9.278, 9.786, 18.706], [3.11, 0.929, 14.351], [8.015, 4.231, 23.857], [7.288, 7.979, 19.099], [6.546, 0.856, 22.445], [2.05, 6.54, 21.292], [3.082, 0.795, 19.357], [6.776, 2.67, 24.34], [9.407, 5.963, 23.87], [3.932, 0.858, 22.496], [4.134, 5.945, 24.381], [1.492, 7.495, 19.652], [2.808, 1.054, 24.143], [2.57, 2.064, 17.12], [9.493, 3.252, 16.021], [3.369, 8.486, 19.474], [2.443, 6.072, 18.736], [10.074, 7.922, 18.98], [7.224, 1.99, 13.102], [8.98, 9.215, 13.473], [5.373, 4.36, 14.329], [7.378, 6.107, 16.397], [8.291, 4.492, 14.095], [5.523, 3.273, 14.876], [3.012, 4.096, 13.099], [5.793, 5.4, 17.802], [7.888, 6.715, 13.916], [3.854, 1.171, 13.506], [0.263, 0.442, 18.377], [8.035, 5.532, 13.461], [3.203, 4.496, 16.881], [6.899, 5.205, 17.163], [5.499, 2.419, 20.722], [5.103, 5.471, 14.889]]}, "structure_after_r2SCAN": {"cell_angstrom": [10.5, 10.5, 30.0], "elements": "O O O Si O O O Si Si Si O O O O Si O O O O O O O O O O Si Si O O O Si Si O Si O O Si O O O Si Si Si O Si O O Si O O O O O O O O Si O Si O O Si Si O Si O Si Si O Si O O O Hf O O Hf O O Hf O O O Hf O O Hf Hf Hf O O Hf Hf O O O Hf Hf O O O O O O O Hf O Hf Hf Hf O O O O O O O Hf O O Hf O O Hf O Hf O O O Hf Hf O Hf O O O O O O O O Hf Hf O Sr O O O Sr Sr C O O O O O O C O C Sr C O O", "tags": "10011101101011011000001010011010111000100000101001110010001011000011011122122111111212222111221121222212211112121222111122112111111121211222212111111111111111111111", "positions_angstrom": [[7.614, 8.754, 15.337], [8.244, 7.063, 5.25], [1.873, 1.411, 7.069], [1.574, 4.167, 13.599], [3.348, 8.9, 12.251], [2.087, 6.21, 10.306], [1.326, 9.439, 7.338], [6.889, 9.03, 11.27], [0.186, 3.055, 9.443], [7.905, 9.722, 8.546], [8.344, 0.816, 15.227], [9.821, 8.393, 6.528], [7.118, 9.996, 12.485], [0.895, 2.787, 13.042], [4.308, 3.884, 6.459], [1.52, 0.311, 11.935], [4.134, 3.999, 10.658], [9.495, 9.501, 8.875], [7.973, 9.884, 5.335], [5.726, 4.216, 5.735], [7.394, 2.097, 5.602], [3.8, 10.243, 7.564], [9.606, 0.882, 12.819], [7.485, 3.846, 7.652], [8.103, 7.895, 11.336], [7.238, 3.66, 6.039], [0.405, 1.994, 6.819], [10.507, 2.155, 10.733], [7.643, 5.906, 9.599], [1.698, 5.361, 7.805], [4.536, 7.791, 12.43], [2.68, 9.256, 8.186], [1.812, 3.45, 9.38], [2.065, 9.384, 11.396], [5.587, 4.194, 12.918], [7.784, 0.582, 7.665], [1.443, 4.853, 6.275], [3.001, 4.612, 5.764], [1.385, 4.22, 15.168], [8.394, 4.509, 5.26], [8.338, 4.94, 8.51], [3.43, 1.327, 7.459], [1.965, 6.646, 8.744], [0.536, 7.417, 8.802], [8.4, 6.352, 10.973], [4.382, 4.26, 8.062], [9.548, 4.218, 9.383], [0.031, 8.687, 7.931], [7.431, 8.528, 7.507], [1.141, 5.56, 12.769], [2.369, 9.526, 9.794], [0.99, 8.163, 11.768], [0.649, 3.451, 6.182], [0.347, 5.81, 5.472], [7.008, 9.8, 9.844], [4.195, 2.248, 6.372], [9.213, 5.822, 5.787], [9.158, 5.789, 7.414], [4.189, 4.668, 12.138], [9.852, 1.128, 5.938], [5.189, 7.866, 13.874], [0.383, 1.516, 12.165], [8.248, 0.815, 6.111], [3.086, 7.684, 8.126], [8.273, 8.459, 6.092], [10.147, 2.132, 8.214], [0.972, 6.529, 11.484], [3.482, 3.464, 9.277], [3.798, 1.894, 8.931], [7.493, -0.252, 16.083], [4.046, 6.264, 12.113], [5.544, 8.15, 11.214], [9.631, 0.259, 22.432], [5.707, 9.096, 23.132], [10.576, 4.99, 20.611], [4.433, 1.953, 24.33], [5.906, 5.416, 22.82], [1.644, 8.739, 20.791], [9.94, 7.167, 21.908], [3.509, 4.342, 20.468], [7.741, 3.681, 17.266], [0.748, 1.719, 20.712], [5.683, 8.946, 20.976], [3.327, 6.978, 24.076], [4.671, 1.206, 12.656], [1.539, 3.629, 22.637], [5.8, 1.883, 22.79], [8.261, 0.216, 23.968], [0.869, 5.625, 22.62], [8.872, 9.546, 20.366], [8.267, 4.471, 19.662], [6.381, 7.176, 15.34], [3.087, 3.632, 23.939], [3.888, 8.933, 24.525], [9.418, 3.034, 22.152], [7.635, 6.18, 21.767], [0.468, 1.827, 22.897], [3.561, 9.407, 20.745], [6.506, 7.364, 23.622], [7.355, 5.204, 24.317], [4.293, 3.536, 22.294], [6.821, 3.602, 22.413], [7.921, 5.203, 12.048], [9.221, 8.737, 23.93], [1.632, 7.574, 23.167], [1.67, 1.406, 18.799], [5.921, 0.161, 16.152], [7.134, 0.177, 20.255], [9.82, 3.078, 20.076], [8.482, 6.838, 23.491], [2.983, 2.863, 19.423], [9.629, 1.886, 24.449], [5.422, 2.389, 18.003], [1.956, 1.962, 24.502], [2.057, 5.387, 24.381], [1.611, -0.03, 22.961], [5.429, 4.766, 20.342], [8.93, 6.244, 20.211], [8.163, 1.85, 19.633], [10.732, 2.745, 18.269], [10.718, 9.066, 22.368], [4.36, 7.006, 22.418], [5.463, 7.692, 16.972], [4.661, 0.7, 17.634], [6.644, 9.773, 24.708], [6.579, 3.327, 19.364], [8.274, 9.978, 17.492], [9.988, 6.252, 10.962], [5.962, 9.904, 18.742], [5.799, 7.894, 18.886], [9.609, 9.094, 18.631], [3.184, 0.69, 14.36], [8.393, 3.53, 23.815], [7.707, 7.404, 19.057], [6.924, 0.155, 22.403], [2.394, 5.888, 21.225], [3.41, 0.192, 19.36], [7.154, 1.968, 24.298], [9.785, 5.262, 23.827], [4.31, 0.157, 22.454], [4.512, 5.244, 24.339], [1.91, 6.884, 19.59], [3.186, 0.352, 24.1], [2.891, 1.457, 17.101], [9.758, 2.926, 15.998], [3.752, 7.879, 19.432], [2.848, 5.441, 18.702], [10.466, 7.247, 18.952], [7.303, 1.785, 13.267], [9.156, 9.179, 13.498], [5.445, 4.165, 14.302], [7.523, 5.694, 16.331], [8.389, 4.201, 13.962], [5.542, 3.064, 14.85], [3.122, 3.987, 13.116], [6.068, 4.964, 17.868], [8.017, 6.436, 13.889], [3.927, 0.944, 13.515], [0.638, -0.295, 18.337], [8.135, 5.274, 13.385], [3.497, 3.916, 16.886], [7.109, 4.786, 17.129], [5.874, 1.748, 20.671], [5.214, 5.269, 14.88]]}, "run_times": ["melt and quench of 2 cells with the learned potential PET-MAD, 64 runs (164 atoms): 3,120 to 6,365 s each on 4 vCPUs (AMD EPYC, Intel Xeon).", "r²SCAN relaxation, 126 runs (164 atoms): 110 to 1,113 s each on 16 vCPUs (AMD EPYC, Intel Xeon).", "HSE06 single point, 4 runs (164 atoms): 417 to 576 s each on 16 vCPUs (AMD EPYC)."]}